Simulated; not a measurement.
{"step": "Mo(C2H5)Cl3* → Mo(C2H4)Cl3* + H*", "face": "Mo(110)", "about": "Part of a network of reactions for the thermal atomic layer deposition of Mo on itself. The slab was cut from the crystal at rev-vdW-DF2's lattice (a = 3.149 Å), and is 6.7 Å thick, with its lowest 50% of atoms held. In rev-vdW-DF2's tests of this slab with Cl, CO and an adatom, a finer k-mesh than the energies' moved an energy of adsorption by up to 0.03 eV (1.5%), a wider cell (where the site was the same) by 0.02 eV (0.8%), and more held layers by 0.02 eV (0.9%), where the percentages are of those energies' mean size. ", "method": "Plane-wave PAW DFT in our DFT code. rev-vdW-DF2 made the structures and vibrations, from starts that learned potentials proposed, and r²SCAN+rVV10, optB88-vdW and RPBE are single points on those structures. optB88-vdW is close kin to rev-vdW-DF2, so their agreement shows little, and RPBE has no dispersion, so it binds large fragments too weakly. A star marks what is adsorbed. Each fragment is alone in its cell on a clean face, where a film that grows is crowded and rough. Energies are electronic, with no zero-point energy unless they say so. The slab is Mo64, with its lowest 32 atoms held, in a cell of 1.12 nm² by 25 Å, with a dipole correction. Its k-mesh is 2×2 shifted for structures and 3×3 for energies, which are extrapolated from a Gaussian smearing of 0.2 eV. Each energy had a search for lower electronic states. rev-vdW-DF2's also tested for a magnet, and the other methods have spin only where it found one. Wavenumbers are with the slab held still, so by the reduced mass the stretch of a bond to one of its atoms is too low, by up to about half where that atom is much the lighter. Reactants and products are each at their lowest found, and apart, from runs that aren't among those timed here. Atoms count as bonded within 1.22 times the sum of their covalent radii plus 0.1 Å, and hollows of different stacking aren't told apart.", "search": "The learned potential PET-MAD began 18 scans and 40 guesses with the bonds half made, and refined the lowest, which it also tried at 24 other places. Another learned potential climbed from 32 copies of the lowest tops. DFT tried 4 of the lowest paths, and a lower one may exist. Moves between sites and conformers are taken to be faster than the step. One calculator jumped between all these structures, which is the likely cause of any warning on its trajectory's energy.", "known_errors": ["Against 15 barriers of small molecules on Ru, Rh, Ir and NiAl, derived from measurements (three are those of functionals that match molecular beams, one of them RPBE), the mean absolute error was 0.41 eV (46% of the mean size) in rev-vdW-DF2, 0.50 (55%) in r²SCAN+rVV10, 0.35 (39%) in optB88-vdW and 0.16 (18%) in RPBE. On average rev-vdW-DF2 put the 7 from the gas 0.56 eV (77%) too low, the 5 splittings on the surface 0.29 eV (31%) too low and the 3 recombinations 0.28 eV (22%) too high. In rev-vdW-DF2, 29 differences between them of over 0.2 eV (0.87 on average) were 58% off, and 86% had the right sign. So rev-vdW-DF2 missed our pass mark (0.2 eV and 25%, with differences under 50% off and 85% right in sign). RPBE met it. Trends between faces are barely tested. No measured case had a halogen, a precursor or a large ligand, or was on Mo or a silicide.", "In all 26 whole reactions that were checked against tabulated enthalpies (of metal halides, carbonyls and RuO₄), all four methods put the way from the gaseous precursor to the film too far uphill, by a mean 1.6 to 1.9 eV a molecule (47% to 57% of the mean size). Their spread doesn't show this error, and how it's shared among the steps is unknown.", "A random 162 steps were searched again on PET-MAD alone, about three times as hard and from another seed. In rev-vdW-DF2 its top was over 0.1 eV lower (about 14% of a typical barrier) in 24, and that much higher in 11. Only 10 of the lower ones were converged saddles that lead to the products, and those were at most 0.5 eV lower.", "As a test of the program alone, VASP made r²SCAN+rVV10 single points on the same structures for 1099 steps of smaller fragments without spin. Its barriers differed from our DFT code's by a mean 0.004 eV (0.6% of their mean size), and by at most 0.03."], "outcome": "The top is a saddle that was converged on DFT's forces, with a negative curvature along its mode. DFT relaxations from its two sides gave the structures before and after it. Those could stop at 0.05 eV/Å, so either may be a shelf and no true minimum.", "top_above_the_reactants_eV": {"rev-vdW-DF2": 0.59, "r²SCAN+rVV10": 0.53, "optB88-vdW": 0.68, "RPBE": 0.85, "range": "0.32 eV, 48% of their mean size (0.15 eV without RPBE)"}, "reaction_energy_eV": {"rev-vdW-DF2": -0.84, "r²SCAN+rVV10": -0.95, "optB88-vdW": -0.73, "RPBE": -0.49, "range": "0.46 eV, 61% of their mean size (0.22 eV without RPBE)", "signs": "agree"}, "rates": {"about": "By transition-state theory, at kT/h over the highest in free energy of the top and the two sides, with no tunnelling, diffusion or count of equivalent paths. Where two fragments meet, a constant is per site, and is to be multiplied by both coverages. The adsorbate's atoms vibrate harmonically on a rigid slab, with imaginary modes and those under 50 cm⁻¹ raised to that, which understates the entropy of what is loosely bound.", "°C": [200, 300, 400], "forward": {"rev-vdW-DF2_zero_point_change_to_the_top_eV": -0.19, "rev-vdW-DF2_prefactor_over_the_top_at_300_°C_per_s": "3.8e+12", "log10_rate_constant_per_s": {"rev-vdW-DF2": [8.2, 9.1, 9.6], "r²SCAN+rVV10": [8.8, 9.5, 10.1], "optB88-vdW": [7.3, 8.2, 9.0], "RPBE": [5.5, 6.8, 7.7], "range": [3.3, 2.7, 2.4], "range_without_RPBE": [1.5, 1.3, 1.1]}}, "backward": {"rev-vdW-DF2_zero_point_change_to_the_top_eV": -0.02, "rev-vdW-DF2_prefactor_over_the_top_at_300_°C_per_s": "2.8e+13", "log10_rate_constant_per_s": {"rev-vdW-DF2": [-1.6, 1.1, 3.0], "r²SCAN+rVV10": [-2.1, 0.6, 2.6], "optB88-vdW": [-1.4, 1.3, 3.1], "RPBE": [-0.7, 1.9, 3.6], "range": [1.4, 1.3, 1.0], "range_without_RPBE": [0.7, 0.7, 0.5]}}}, "in_rev-vdW-DF2": {"apart": {"Mo(C2H5)Cl3*": "Mo to 4 Mo; C to 1 Mo; H to 1 Mo; Cl to 1 Mo (×2); Cl to 3 Mo", "Mo(C2H4)Cl3*": "Mo to 4 Mo; C to 1 Mo; C to 3 Mo; H to 1 Mo; Cl to 2 Mo (×2); Cl to 1 Mo", "H*": "H to 3 Mo"}, "along_the_path": {"before": {"eV_against_the_top_on_the_structures_mesh": -0.44, "parting_C5–H8_Å": 1.12, "bonded": "Mo to 4 Mo; C to 1 Mo; H to 1 Mo; Cl to 1 Mo (×2); Cl to 3 Mo"}, "top": {"eV_against_the_top_on_the_structures_mesh": 0.0, "parting_C5–H8_Å": 1.53, "bonded": "Mo to 4 Mo; C to 3 Mo; C to 1 Mo; H to 1 Mo; Cl to 1 Mo (×2); Cl to 3 Mo"}, "after": {"eV_against_the_top_on_the_structures_mesh": -1.19, "parting_C5–H8_Å": 2.91, "bonded": "Mo to 4 Mo; C to 2 Mo; H to 1 Mo (×2); C to 3 Mo; H to 3 Mo; Cl to 1 Mo (×2); Cl to 3 Mo"}}, "at_the_top": {"bonds_to_the_slab_Å": {"Mo1–Mo(s)": [2.44, 2.48, 3.23, 3.28], "C2–Mo(s)": [2.38, 2.51, 2.64], "C5–Mo(s)": [2.3], "H8–Mo(s)": [1.83], "Cl9–Mo(s)": [2.52], "Cl10–Mo(s)": [2.51], "Cl11–Mo(s)": [2.52, 2.72, 2.82]}, "own_bonds_Å": {"Mo1–C2": 2.61, "Mo1–H4": 2.04, "C2–H4": 1.15, "C2–C5": 1.52, "Mo1–Cl9": 2.44, "Mo1–Cl10": 2.44, "Mo1–Cl11": 2.61}, "bader_charge_e": -1.78, "bader_charges_e": {"Mo1": 0.74, "C2": -0.4, "C5": -0.19, "Cl9": -0.6, "Cl10": -0.59, "Cl11": -0.6}, "work_function_eV": {"clean": 4.84, "with_it": 4.33}, "d_band_centre_of_the_bonded_atoms_when_clean_eV": -0.21, "largest_move_of_a_slab_atom_Å": 0.14, "wavenumbers_cm-1": "963i 60 74 81 112 126 141 163 177 184 190 197 233 238 259 297 322 341 462 672 778 932 957 1032 1106 1143 1360 1390 1611 2420 2522 2952 3020", "structure_Å": "Mo1 0.00 0.00 2.04; C2 1.63 -2.04 1.95; H3 1.31 -3.12 2.10; H4 1.04 -1.57 2.82; C5 3.09 -1.89 2.33; H6 3.33 -0.98 2.91; H7 3.49 -2.78 2.83; H8 4.28 -1.98 1.38; Cl9 1.92 1.38 2.63; Cl10 -1.97 -1.30 2.62; Cl11 -1.63 2.04 2.11; Mo(s) 2.31 1.33 0.14; Mo(s) -2.28 -1.26 0.13; Mo(s) 0.48 -1.28 0.01; Mo(s) -0.46 1.33 -0.01; Mo(s) 3.16 -1.28 0.11; Mo(s) 1.37 -3.83 0.03; Mo(s) -3.25 1.39 0.02; Mo(s) -1.41 3.94 0.04"}}, "run_times": ["a search for a fragment's poses with the learned potential PET-MAD (75 atoms): 387 s on 16 vCPUs (AMD EPYC).", "a search for a step's saddles with the learned potential PET-MAD (75 atoms): 1,156 s on 16 vCPUs (AMD EPYC).", "rev-vdW-DF2 search for a saddle and its ends in our DFT code, with the learned potential PET-MAD choosing the steps, 2 runs (75 atoms): 565 to 1,182 s each on 16 vCPUs (AMD EPYC).", "rev-vdW-DF2 relaxation of a slab in our DFT code (64 atoms): 29 s on 16 vCPUs (AMD EPYC).", "rev-vdW-DF2 single point on a slab in our DFT code, with a search for lower electronic states, 3 runs (64 to 75 atoms): 20 to 440 s each on 16 vCPUs (AMD EPYC).", "r²SCAN+rVV10 single point on a slab in our DFT code, with a search for lower electronic states, 2 runs (64 to 75 atoms): 166 to 187 s each on 16 vCPUs (AMD EPYC).", "optB88-vdW single point on a slab in our DFT code, with a search for lower electronic states, 2 runs (64 to 75 atoms): 41 to 75 s each on 16 vCPUs (AMD EPYC, Intel Xeon).", "RPBE single point on a slab in our DFT code, with a search for lower electronic states, 2 runs (64 to 75 atoms): 45 to 47 s each on 16 vCPUs (AMD EPYC).", "searches for saddles and their ends with a learned potential, and not DFT (75 atoms): 17 s on one shared H100.", "rev-vdW-DF2 force constants of an adsorbate by finite differences in our DFT code, 2 runs (75 atoms): 547 to 607 s each on 16 vCPUs (AMD EPYC, Intel Xeon)."]}